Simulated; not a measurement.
{"formula": "Ca2MnGaO5", "space_group": "Ima2", "property": "relaxed structure and formation energy", "method": {"name": "r²SCAN", "program": "dft", "known_error": "On oxides and halides in our tests, it missed measured formation enthalpies by 0.07 eV per atom and volumes by 1% on average. Its competing phases and elements may have used any of our builds. Put on one zero, their energies agreed within 0.13 meV per atom in nine of ten, but about one magnetic run in fifty ended in another state."}, "notes": ["A learned potential took the relaxation's first steps, and DFT finished it. No distortion of lower symmetry was looked for, except any that an order of spins or orbitals brings, so the crystal may be unstable against one.", "The hull is built from a list of measured and predicted phases of these elements, in the same method. Most of those were relaxed by a learned potential and then loosely by DFT, which in a few left the potential's cell as it was.", "In our tests the cohesive energies of 22 transition metals missed by 0.4 eV per atom on average, and a compound carries its elements' errors in proportion.", "The states at the Fermi level are averaged over about 0.1 eV.", "A label such as O1 counts that element's sites, in the structure's order.", "Without a U, r²SCAN can turn an insulating oxide or halide with moments into a metal.", "r²SCAN can give a metal moments that are too large, or that the real one lacks, and can choose the wrong order."], "caution": "Some of these results are doubtful; see the notes after them.", "values": {"formation_energy_eV_per_atom": -2.657, "energy_above_hull_meV_per_atom": 0, "cohesive_energy_eV_per_atom": 5.37, "band_gap_eV": 0.0, "states_at_fermi_level_per_eV_per_atom": 0.07, "unenhanced_sommerfeld_coefficient_mJ_per_K2_per_mol_of_atoms": 0.16, "density_g_per_cm3": 4.31, "volume_Å3_per_atom": 12.2, "magnetic_order": "ferromagnetic", "kind_of_order_is_decided_in_this_method": false, "net_moment_μB_per_formula_unit": 4.0, "dimensions_of_bonding": 3, "is_polar": true, "nearest_neighbours_Å": {"Ga–O": 1.82, "Mn–O": 1.92, "Ca–O": 2.3}, "neighbours": {"Ca": "8 O (7 at 2.30 to 2.58 and 1 at 2.95 Å) [1 more O at 3.36 Å]", "Mn": "6 O (2 at 1.92, 2 at 1.94 and 2 at 2.18 Å) [MnO₆ octahedron, uneven bonds, angles 85 to 95°]", "Ga": "4 O (2 at 1.82, 1 at 1.89 and 1 at 1.90 Å) [GaO₄ tetrahedron, angles 105 to 122°]", "O1": "2 Ga at 1.89 and 1.90 Å (123° apart) and 2 Ca at 2.34 Å", "O2": "2 Mn at 1.92 and 1.94 Å (169° apart) and 4 Ca at 2.47 to 2.58 Å", "O3": "1 Ga at 1.82 Å, 1 Mn at 2.18 Å and 3 Ca (1 at 2.30, 1 at 2.47 and 1 at 2.95 Å)"}, "shortest_distances_of_other_pairs_Å": {"Ca–Mn": 3.06, "Ca–Ca": 3.26, "Ca–Ga": 3.3, "Ga–Ga": 3.33, "Mn–Ga": 3.76, "Mn–Mn": 3.84}, "lowest_mixture_of_other_formulas": [{"formula": "Ca3Ga4O9", "space_group": "Cmm2", "share_of_atoms": 0.444, "formation_energy_eV_per_atom": -2.57, "structure_is_from": "the Materials Project"}, {"formula": "CaMn2O4", "space_group": "Pbcm", "share_of_atoms": 0.389, "formation_energy_eV_per_atom": -2.498}, {"formula": "CaO", "space_group": "Fm-3m", "share_of_atoms": 0.167, "formation_energy_eV_per_atom": -3.219, "structure_is_from": "the Materials Project"}], "energy_above_that_mixture_meV_per_atom": -8}, "structure": {"cell": {"a": 14.921, "b": 5.546, "c": 5.308}, "sites": [["Ca", "8c", 0.1087, 0.0273, 0], ["Mn", "4a", 0, 0, 0.4887], ["Ga", "4b", 0.25, 0.5681, 0.0325], ["O", "4b", 0.25, 0.6219, 0.3859], ["O", "8c", 0.0129, 0.746, 0.2401], ["O", "8c", 0.1432, 0.0703, 0.4537]], "relaxed_in": "r²SCAN", "before_relaxation": {"source": "a calculated one from the Materials Project", "space_group": "Ima2", "cell": {"a": 15.024, "b": 5.633, "c": 5.407}, "sites": [["Ca", "8c", 0.1098, 0.027, 0], ["Mn", "4a", 0, 0, 0.4855], ["Ga", "4b", 0.25, 0.5667, 0.0258], ["O", "4b", 0.25, 0.6233, 0.3781], ["O", "8c", 0.015, 0.745, 0.2378], ["O", "8c", 0.1442, 0.0759, 0.4433]]}}, "notes_on_the_results": {"notes": ["Through its 8 O, Ca shares faces with 3 Ca and 3 Mn, edges with 1 Mn and 1 Ga, and corners with 9 Ca and 3 Ga. Through its 6 O, Mn shares faces with 6 Ca, edges with 2 Ca, and corners with 4 Mn (Mn–O–Mn 169°) and 2 Ga. Through its 4 O, Ga shares edges with 2 Ca, and corners with 6 Ca, 2 Mn and 2 Ga (Ga–O–Ga 123°).", "The formation energy is relative to fcc Ca, antiferromagnetic δ-Mn (lower in r²SCAN than its usual form), α-Ga and O₂ molecules.", "Another structure of this formula, one from the Materials Project in space group Pnma, is level with the crystal, and has nearly the same volume.", "The relaxed crystal is itself among the listed phases, one from the Materials Project, and the Materials Project or the COD lists a sample in its space group.", "The magnetic order is undecided, since the lowest states are too close to rank with confidence.", "It has no gap, as the valence and conduction bands overlap, by at least 0.55 eV."]}, "run_times": {"relaxation_and_ground_state": ["r²SCAN single point, 2 runs (18 atoms, spin-polarised): 25 s (48 k-points) and 30 s (72 k-points) on 4 vCPUs (AMD EPYC).", "r²SCAN single point, 15 runs (spin-polarised): from 12 s (18 atoms, 144 k-points, light settings) to 3.1 min (72 atoms, 100 k-points) on 16 vCPUs (AMD EPYC), summing to 11 min.", "r²SCAN relaxation, 4 runs (spin-polarised): from 32 s (18 atoms, 120 k-points, 6 steps) to 2.9 min (36 atoms, 120 k-points, 9 steps) on 16 vCPUs (AMD EPYC), summing to 4.5 min.", "r²SCAN single point with band energies, 4 runs (18 atoms, 400 k-points, spin-polarised): from 28 s (bands at 8 k-points) to 58 s (bands at 184 k-points) on 16 vCPUs (AMD EPYC), summing to 2.8 min.", "Together these used 5.0 vCPU-hours."]}}